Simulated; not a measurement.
{"title": "Si₂H₆(g) → Si₂H₅* + H*, at two neighbouring rebonded atoms at a step's foot (bare Ge and bare Ge) on otherwise H-covered Si(001)-2×1 with rebonded SB steps", "sort": "dissociative adsorption", "process": "epitaxy on Si from the vapour, or its doping, pretreatment or contamination", "equation": "Si₂H₆(g) → Si₂H₅* + H*", "surface": "H-covered Si(001)-2×1 with rebonded SB steps: a strip of the top layer, three dimers long, that repeats every eight surface spacings. The steps cross its dimer rows, and the lower terrace's first atoms are bonded to their edges. Each dangling bond bears H, except at the reacting site. The site is two neighbouring rebonded atoms at a step's foot (Ge and Ge), which are bare. What it costs to uncover a site isn't counted. In the equation, * marks a group on the surface.", "molecules": ["disilane"], "series": [{"series": "dissociative adsorption, as the face changes (reaction: Si₂H₆(g) → Si₂H₅* + H*; crystal: Si; cover of the other sites: H; site's atoms: Ge and Ge)", "what_changes": "the face", "here": "(001)-2×1 with rebonded SB steps, at two neighbouring rebonded atoms at a step's foot (bare Ge and bare Ge)"}, {"series": "dissociative adsorption, as the site's atoms change (reaction: Si₂H₆(g) → Si₂H₅* + H*; crystal: Si; face: (001)-2×1 with rebonded SB steps; cover of the other sites: H; site: two neighbouring rebonded atoms at a step's foot)", "what_changes": "the site's atoms", "here": "at two neighbouring rebonded atoms at a step's foot (bare Ge and bare Ge)"}, {"series": "dissociative adsorption, as the reaction changes (crystal: Si; face: (001)-2×1 with rebonded SB steps; cover of the other sites: H; at two neighbouring rebonded atoms at a step's foot (bare Ge and bare Ge))", "what_changes": "the reaction", "here": "Si₂H₆(g) → Si₂H₅* + H*"}], "method": {"slab": "The slab has 7 atomic layers, and was built at the bulk's r²SCAN+rVV10 lattice constants. Its lowest two layers are held, as is the underside's ending of H. The top's reconstruction and cover were chosen, and weren't tested against others. For this record DFT relaxed all but the 128 held atoms of the slab's 294 (Ge₂Si₂₀₂H₉₀), in a periodic cell of 15.37 by 30.75 Å at 90° (4.73 nm²) that is 27.5 Å high.", "dft": "Plane-wave PAW DFT in our DFT code, with a cutoff of 510 eV (around which the plane waves fade out), the single k-point (0.25, 0.25), Gaussian smearing of 0.02 eV and a dipole correction. Each gas is one molecule in a box, at the same cutoff. Structures were converged on r²SCAN+rVV10's own forces, to 0.03 eV/Å unless a doubt says otherwise, by our optimiser, in which a learned potential only chooses the next point. Each energy is then a single point with a search for lower electronic states, magnetic ones included. The values in HSE06-D3(BJ), rev-vdW-DF2 and RPBE are such single points on r²SCAN+rVV10's structures, and not those methods' own minima or saddles. RPBE has no dispersion term, so can put a state that dispersion binds, as it does a large adsorbed molecule, far too high.", "search": "Paths were searched with the potential PET-MAD (PET-MAD-S 1.6, learned from r²SCAN without spin), with D3(BJ) added. From 2 choices of reacting atoms it relaxed 112 poses with the bonds half made, tried to climb from 20 of them to saddles, and drove the bonds from 10 other starts, and found 11 paths, repeats included. DFT puts this surface lowest with opposed spins on its two bare atoms, but the potential knows no spin and searched on the closed shell's structure, so a radical's route could have been missed. 4 of the lowest paths were then tried in DFT. The record gives one that runs downhill from the gas if there is one, and otherwise the lowest, preferring those without side reactions. Each saddle has a negative curvature in DFT, and was followed down on both sides. A lower path, or another reaction altogether, may exist. Any barrier between the gas and the path's start wasn't searched for in DFT.", "zero_point_terms": "They are harmonic, from the vibrations of 15 atoms at and around the reacting bonds, with all the others held. Each is for r²SCAN+rVV10's own states, and needn't suit a method whose value is between others."}, "known_errors": ["This sort of step missed our check against measurements. Against 3 measured activation energies of hydrides' and HCl's sticking on Si(001) and Ge(001), with zero-point terms added and the lowest of our mechanisms for each, r²SCAN+rVV10 was off by 0.33 eV on average (98% of their mean size), and too low in each. On the same structures the error was 0.26 eV (77%) in HSE06-D3(BJ), 0.21 eV (62%) in rev-vdW-DF2, 0.19 eV (57%) in RPBE. An apparent activation energy of sticking is only a rough measure of the saddle's energy from the gas.", "In 94 random steps of this kind, a second search with two to four times the tries found a path more than 0.1 eV lower, or one with no barrier, in 6, where barriers averaged 1.0 eV. Six slower ones hadn't ended, and neither search can find a mechanism that wasn't among its routes.", "On our structures, mostly of non-metals, VASP's single points repeated 133 of r²SCAN+rVV10's barriers to 0.008 eV on average (1% of their mean size), and 159 reaction energies to 0.012 eV (1%). A finer k-mesh moved such values by under 0.01 eV on average (under 1%), and by 0.17 eV at most.", "Energies are electronic ones, extrapolated to no smearing, with no zero-point, thermal or entropy terms and no spin–orbit coupling. They hold for this slab and coverage, and the slab's size wasn't varied for this case."], "reacting_bonds": {"site_and_mechanism": "Si₂H₅ goes to a surface Ge atom and H to the other", "bonds_to_form": ["Si296–Ge24", "H297–Ge23"], "bonds_to_break": ["Si296–H297"]}, "outcome": "One saddle was found on the path.", "values": [{"quantity": "barrier", "definition": "The energy of the saddle less that of the path's start.", "eV": {"r²SCAN+rVV10": 0.07, "HSE06-D3(BJ)": 0.09, "rev-vdW-DF2": 0.13, "RPBE": 0.18}, "agreement": "The slab's 3 methods with dispersion span 0.06 eV.", "zero_point_term_to_add_eV": {"r²SCAN+rVV10": -0.02}}, {"quantity": "saddle's energy from the gas", "definition": "The energy of the saddle less that of the reactants apart. It's negative where the saddle lies below the gas's level.", "eV": {"r²SCAN+rVV10": -0.37, "HSE06-D3(BJ)": -0.55, "rev-vdW-DF2": -0.48, "RPBE": 0.26}, "agreement": "The slab's 3 methods with dispersion agree on the sign, and span 0.18 eV, or 49% of r²SCAN+rVV10's value. RPBE, without dispersion, has the opposite sign to r²SCAN+rVV10.", "zero_point_term_to_add_eV": {"r²SCAN+rVV10": -0.02}}, {"quantity": "reverse barrier", "definition": "The energy of the saddle less that of the path's end.", "eV": {"r²SCAN+rVV10": 1.72, "HSE06-D3(BJ)": 1.75, "rev-vdW-DF2": 1.47, "RPBE": 1.63}, "agreement": "The slab's 3 methods with dispersion span 0.28 eV, or 16% of r²SCAN+rVV10's value.", "zero_point_term_to_add_eV": {"r²SCAN+rVV10": -0.06}}, {"quantity": "largest rise", "definition": "Each method's own largest rise from one state to a later one, between the reactants and the products, among the states that it calculated. In r²SCAN+rVV10 it's from the path's start to the saddle.", "eV": {"r²SCAN+rVV10": 0.07, "HSE06-D3(BJ)": 0.09, "rev-vdW-DF2": 0.13, "RPBE": 0.26}, "agreement": "The slab's 3 methods with dispersion span 0.06 eV.", "zero_point_term_to_add_eV": {"r²SCAN+rVV10": -0.02}}, {"quantity": "adsorption energy", "definition": "The energy of the path's start less that of the reactants apart. It's negative where the gas binds, before it reacts. Only places near the reacting sites were searched.", "eV": {"r²SCAN+rVV10": -0.44, "HSE06-D3(BJ)": -0.64, "rev-vdW-DF2": -0.61, "RPBE": 0.08}, "agreement": "The slab's 3 methods with dispersion agree on the sign, and span 0.20 eV, or 45% of r²SCAN+rVV10's value. RPBE, without dispersion, has the opposite sign to r²SCAN+rVV10.", "zero_point_term_to_add_eV": {"r²SCAN+rVV10": 0.0}}, {"quantity": "reaction energy", "definition": "The energy of the path's end less that of the reactants apart. It's negative where the step releases energy. The product is the minimum in which this path ends, and may not be the lowest.", "eV": {"r²SCAN+rVV10": -2.09, "HSE06-D3(BJ)": -2.3, "rev-vdW-DF2": -1.95, "RPBE": -1.37}, "agreement": "The slab's 3 methods with dispersion agree on the sign, and span 0.35 eV, or 17% of r²SCAN+rVV10's value. RPBE, without dispersion, has the same sign as r²SCAN+rVV10.", "zero_point_term_to_add_eV": {"r²SCAN+rVV10": 0.03}}, {"quantity": "reaction energy to the lowest product found", "definition": "The same equation's energy, to the lowest product of a separate search over sites and conformers, which a learned potential proposed and DFT relaxed. No path to that product was calculated. This case's series take this value. Its route or site, before it relaxed: Si₂H₅ goes to a surface Ge atom and H to the other. In it Ge23 is bonded to Si296, Si55, Si54 and Si27; Ge24 is bonded to H297, Si55, Si56 and Si28; Si296 is bonded to H299, H298, Si295 and Ge23; H297 is bonded to Ge24.", "eV": {"r²SCAN+rVV10": -2.15, "HSE06-D3(BJ)": -2.35, "rev-vdW-DF2": -2.01, "RPBE": -1.4}, "agreement": "The slab's 3 methods with dispersion agree on the sign, and span 0.34 eV, or 16% of r²SCAN+rVV10's value. RPBE, without dispersion, has the same sign as r²SCAN+rVV10."}], "rate_constants": {"about": "log₁₀ of rates in s⁻¹ over one saddle at one site, by harmonic transition-state theory. Each takes its method's energies, and r²SCAN+rVV10's quantum vibrations of the atoms that the zero-point terms cover, with those under 50 cm⁻¹ raised to that. The spread is that of the methods with dispersion. It isn't the whole error, since tunnelling, other paths, anharmonic motion and the other atoms' entropy are left out. None is given where a barrier is too low for the theory, or from a molecule that the method binds by under 3kT. They haven't been checked against measurements, and aren't rates of growth or etching.", "tables": [{"of": "From the gas over the saddle. It's for a free site and an ideal gas at 1 Torr, and holds while adsorbed molecules mostly desorb again. None is given where they would mostly fill the site.", "rates": [{"celsius": 400, "log10_per_second": {"r²SCAN+rVV10": 4.1, "HSE06-D3(BJ)": null, "rev-vdW-DF2": null, "RPBE": -0.7}}, {"celsius": 600, "log10_per_second": {"r²SCAN+rVV10": 3.6, "HSE06-D3(BJ)": 4.6, "rev-vdW-DF2": 4.2, "RPBE": -0.1}, "spread_in_decades": 1.0}, {"celsius": 800, "log10_per_second": {"r²SCAN+rVV10": 3.3, "HSE06-D3(BJ)": 4.1, "rev-vdW-DF2": 3.8, "RPBE": 0.3}, "spread_in_decades": 0.8}, {"celsius": 1000, "log10_per_second": {"r²SCAN+rVV10": 3.1, "HSE06-D3(BJ)": 3.8, "rev-vdW-DF2": 3.6, "RPBE": 0.6}, "spread_in_decades": 0.7}]}, {"of": "From the path's start over the saddle. The molecule can desorb instead, so this doesn't rank gases by how readily they react.", "rates": [{"celsius": 400, "log10_per_second": {"r²SCAN+rVV10": 11.4, "HSE06-D3(BJ)": 11.3, "rev-vdW-DF2": 11.0, "RPBE": null}, "spread_in_decades": 0.4}, {"celsius": 600, "log10_per_second": {"r²SCAN+rVV10": 11.5, "HSE06-D3(BJ)": 11.4, "rev-vdW-DF2": 11.1, "RPBE": null}, "spread_in_decades": 0.4}, {"celsius": 800, "log10_per_second": {"r²SCAN+rVV10": 11.6, "HSE06-D3(BJ)": 11.5, "rev-vdW-DF2": 11.3, "RPBE": null}, "spread_in_decades": 0.3}, {"celsius": 1000, "log10_per_second": {"r²SCAN+rVV10": 11.6, "HSE06-D3(BJ)": 11.5, "rev-vdW-DF2": 11.3, "RPBE": null}, "spread_in_decades": 0.3}]}, {"of": "Backwards from the path's end over the saddle.", "rates": [{"celsius": 400, "log10_per_second": {"r²SCAN+rVV10": 0.1, "HSE06-D3(BJ)": -0.1, "rev-vdW-DF2": 2.0, "RPBE": 0.7}, "spread_in_decades": 2.1}, {"celsius": 600, "log10_per_second": {"r²SCAN+rVV10": 3.0, "HSE06-D3(BJ)": 2.8, "rev-vdW-DF2": 4.4, "RPBE": 3.5}, "spread_in_decades": 1.6}, {"celsius": 800, "log10_per_second": {"r²SCAN+rVV10": 4.8, "HSE06-D3(BJ)": 4.7, "rev-vdW-DF2": 6.0, "RPBE": 5.2}, "spread_in_decades": 1.3}, {"celsius": 1000, "log10_per_second": {"r²SCAN+rVV10": 6.1, "HSE06-D3(BJ)": 5.9, "rev-vdW-DF2": 7.0, "RPBE": 6.4}, "spread_in_decades": 1.1}]}]}, "notes": ["HSE06-D3(BJ)'s values are less sure, since the program warned of the path's start and the saddle (dispersion reference change)."], "states": {"about": "All of these are r²SCAN+rVV10's, unless a key names another method. An atom's number is its place in the cell, and a bonded neighbour is any atom within about 1.3 times the sum of the covalent radii, which at a saddle can be a mere contact. Energies count from the surface before the step, with any arriving gas far away. An imaginary wavenumber is from DFT's curvature along a direction that the optimiser's model gave, so its size is a lower limit. Stiff vibrations are the harmonic ones above 1300 cm⁻¹, of the atoms around the reacting bonds alone. Bader's charges are left out where their basins were doubtful, and on a slab with covalent bonds between like atoms, where their signs can mislead. Löwdin's are on another scale, and are too positive by the electrons that their orbitals miss, as their mean shows. Atoms' moments are Hirshfeld's. A slab's gap and edges are those of the whole thin slab at its k-points, surface states and underside included, so they aren't the material's own. Those points omit Γ, so they can overstate even the slab's gap, and serve only to compare states. Where a molecule has no bound empty level, its LUMO is a state of its box. The dipole is the whole cell's, and is positive where its positive end is on top.", "in_order": [{"state": "the surface before the step", "is": "a minimum", "bonded_neighbours_Å": {"Ge23": "Si55 2.43, Si54 2.44, Si27 2.58", "Ge24": "Si55 2.43, Si56 2.44, Si28 2.58"}, "loewdin_charges_e": {"Ge23": -0.03, "Ge24": -0.03, "mean of all atoms": 0.04}, "moments_muB": {"cell": 0.0, "Ge23": 0.52, "Ge24": -0.52}, "gap_eV": {"r²SCAN+rVV10": 1.04, "HSE06-D3(BJ)": 1.38}, "band_edges_from_the_vacuum_eV": {"r²SCAN+rVV10": {"highest_filled": -5.06, "lowest_empty": -4.02}, "HSE06-D3(BJ)": {"highest_filled": -5.23, "lowest_empty": -3.85}}, "dipole_e_Å": 0.46}, {"state": "the arriving gas", "is": "a molecule of Si₂H₆", "lengths_Å": {"Si296–H297": 1.48}, "stiff_vibrations_per_cm": [2209, 2214, 2215, 2216, 2224, 2225], "bonded_neighbours_Å": {"Si296": "H299 1.48, H298 1.48, H297 1.48, Si295 2.34", "H297": "Si296 1.48"}, "loewdin_charges_e": {"Si296": 0.4, "H297": -0.07, "mean of all atoms": 0.05}, "homo_lumo_gap_eV": {"r²SCAN+rVV10": 7.19, "HSE06-D3(BJ)": 7.45}}, {"state": "the path's start", "is": "a minimum", "energy_eV": -0.44, "lengths_Å": {"Si296–Ge24": 3.83, "H297–Ge23": 1.9, "Si296–H297": 1.55}, "stiff_vibrations_per_cm": [1826, 2194, 2211, 2211, 2240, 2246], "bonded_neighbours_Å": {"Ge23": "H297 1.90, Si55 2.40, Si54 2.43, Si27 2.55", "Ge24": "Si55 2.47, Si56 2.51, Si28 2.66", "Si296": "H299 1.48, H298 1.49, H297 1.55, Si295 2.34", "H297": "Si296 1.55, Ge23 1.90"}, "loewdin_charges_e": {"Ge23": 0.16, "Ge24": -0.22, "Si296": 0.47, "H297": -0.1, "mean of all atoms": 0.04}, "gap_eV": {"r²SCAN+rVV10": 1.12, "HSE06-D3(BJ)": 1.47}, "dipole_e_Å": 0.7}, {"state": "the saddle", "is": "a saddle", "energy_eV": -0.37, "lengths_Å": {"Si296–Ge24": 3.0, "H297–Ge23": 1.88, "Si296–H297": 1.63}, "angles_deg": {"H297–Si296–Ge24": 70, "Si296–H297–Ge23": 171}, "imaginary_wavenumber_per_cm": 76, "stiff_vibrations_per_cm": [1439, 2132, 2177, 2188, 2197, 2213], "bonded_neighbours_Å": {"Ge23": "H297 1.88, Si55 2.40, Si54 2.46, Si27 2.55", "Ge24": "Si55 2.42, Si56 2.50, Si28 2.60", "Si296": "H299 1.49, H298 1.50, H297 1.63, Si295 2.32", "H297": "Si296 1.63, Ge23 1.88"}, "loewdin_charges_e": {"Ge23": 0.1, "Ge24": -0.12, "Si296": 0.37, "H297": -0.08, "mean of all atoms": 0.04}, "gap_eV": {"r²SCAN+rVV10": 1.18, "HSE06-D3(BJ)": 1.48}, "dipole_e_Å": 0.47}, {"state": "the path's end", "is": "a minimum", "energy_eV": -2.09, "lengths_Å": {"Si296–Ge24": 2.38, "H297–Ge23": 1.54, "Si296–H297": 3.87}, "stiff_vibrations_per_cm": [2050, 2178, 2187, 2202, 2211, 2215], "bonded_neighbours_Å": {"Ge23": "H297 1.54, Si55 2.42, Si54 2.43, Si27 2.55", "Ge24": "Si296 2.38, Si55 2.43, Si56 2.44, Si28 2.55", "Si296": "H299 1.49, H298 1.49, Si295 2.33, Ge24 2.38", "H297": "Ge23 1.54"}, "loewdin_charges_e": {"Ge23": 0.04, "Ge24": -0.07, "Si296": 0.28, "H297": -0.02, "mean of all atoms": 0.04}, "gap_eV": {"r²SCAN+rVV10": 1.43, "HSE06-D3(BJ)": 1.86}, "dipole_e_Å": 0.5}]}, "structures": {"about": "Positions in Å of the reacting groups and the atoms that hold them, with the vacuum along +z. The slab is periodic in its plane, so two bonded atoms may be printed a cell apart. The minima and saddles are r²SCAN+rVV10's.", "the path's start": "Ge23 7.77 10.70 13.46; Ge24 11.50 10.51 14.14; Si27 7.76 13.25 13.54; Si28 11.47 13.12 13.63; Si54 5.69 9.83 12.54; Si55 9.79 9.82 12.50; Si56 13.39 9.88 12.60; Si295 9.99 7.88 16.21; Si296 8.68 9.78 16.63; H297 8.05 10.20 15.28; H298 7.46 9.52 17.44; H299 9.37 10.98 17.15; H300 9.42 6.72 16.95; H301 9.90 7.60 14.76; H302 11.39 8.12 16.63", "the saddle": "Ge23 7.80 10.69 13.60; Ge24 11.42 10.60 13.93; Si27 7.76 13.24 13.54; Si28 11.46 13.17 13.58; Si54 5.72 9.84 12.59; Si55 9.70 9.82 12.42; Si56 13.41 9.87 12.62; Si295 10.65 7.96 16.06; Si296 9.80 10.09 16.41; H297 8.81 10.48 15.17; H298 8.63 10.04 17.34; H299 10.70 11.12 17.01; H300 10.28 6.94 17.08; H301 10.06 7.54 14.76; H302 12.13 8.02 15.92", "the path's end": "Ge23 7.70 10.62 13.78; Ge24 11.52 10.65 13.80; Si27 7.75 13.17 13.58; Si28 11.47 13.19 13.54; Si54 5.73 9.87 12.55; Si55 9.62 9.84 12.53; Si56 13.48 9.88 12.57; Si295 11.38 8.03 16.71; Si296 11.47 10.29 16.15; H297 7.71 10.11 15.23; H298 10.28 11.02 16.66; H299 12.68 10.94 16.72; H300 11.26 7.81 18.18; H301 10.21 7.42 16.03; H302 12.62 7.38 16.22"}, "run_times": ["relaxations with the learned potential PET-MAD and D3(BJ) (294 atoms): 78 s on 8 vCPUs (AMD EPYC).", "r²SCAN+rVV10 relaxation in our DFT code, with the learned potential PET-MAD choosing the steps, 2 runs (294 atoms): 285 to 682 s each on 16 vCPUs (AMD EPYC, Intel Xeon).", "a run of our DFT code that needed more memory, 4 runs (294 to 302 atoms): 186 to 692 s each on 16 vCPUs (AMD EPYC, AMD EPYC 9755, Intel Xeon).", "r²SCAN+rVV10 single point in our DFT code, with a search for lower electronic states, 13 runs (294 to 302 atoms): 235 to 748 s each on 32 vCPUs (AMD EPYC, Intel Xeon, Intel Xeon 6975P-C).", "search for the step's paths with the learned potential PET-MAD and D3(BJ) (302 atoms): 7,763 s on 16 vCPUs (AMD EPYC).", "r²SCAN+rVV10 relaxation in our DFT code, with the learned potential PET-MAD choosing the steps, 8 runs (294 to 302 atoms): 186 to 1,519 s each on 32 vCPUs (AMD EPYC, Intel Xeon).", "r²SCAN+rVV10 relaxation of a molecule in our DFT code, with the learned potential PET-MAD choosing the steps (8 atoms): 16 s on 8 vCPUs (AMD EPYC).", "r²SCAN+rVV10 single point of a molecule in our DFT code, with a search for lower electronic states (8 atoms): 25 s on 8 vCPUs (AMD EPYC).", "r²SCAN+rVV10 search for saddles and their ends in our DFT code, with the learned potential PET-MAD choosing the steps (302 atoms): 7,068 s on 32 vCPUs (Intel Xeon).", "search for the lowest product with the learned potential PET-MAD and D3(BJ) (302 atoms): 747 s on 16 vCPUs (AMD EPYC).", "rev-vdW-DF2 single point in our DFT code, with a search for lower electronic states, 2 runs (294 to 302 atoms): 320 to 542 s each on 32 vCPUs (AMD EPYC).", "RPBE single point in our DFT code, with a search for lower electronic states (302 atoms): 691 s on 16 vCPUs (AMD EPYC 9755).", "HSE06-D3(BJ) single point in our DFT code, with a search for lower electronic states (302 atoms): 55 s on one H100.", "ωB97M-V single point in our DFT code, with a search for lower electronic states (302 atoms): 257 s on one H100.", "rev-vdW-DF2 single point of a molecule in our DFT code, with a search for lower electronic states (8 atoms): 11 s on 8 vCPUs (AMD EPYC).", "RPBE single point of a molecule in our DFT code, with a search for lower electronic states (8 atoms): 6 s on 8 vCPUs (AMD EPYC).", "HSE06-D3(BJ) single point of a molecule in our DFT code, with a search for lower electronic states (8 atoms): 13 s on 8 vCPUs (AMD EPYC).", "RPBE single point in our DFT code, with a search for lower electronic states (294 atoms): 316 s on 32 vCPUs (AMD EPYC).", "HSE06-D3(BJ) single point in our DFT code, with a search for lower electronic states (294 atoms): 49 s on one H200.", "rev-vdW-DF2 single points on 3 structures in our DFT code, with a search for lower electronic states (302 atoms): 701 s on 32 vCPUs (Intel Xeon).", "RPBE single points on 3 structures in our DFT code, with a search for lower electronic states (302 atoms): 1,113 s on 16 vCPUs (AMD EPYC).", "HSE06-D3(BJ) single points on 3 structures in our DFT code, with a search for lower electronic states (302 atoms): 134 s on one H200.", "r²SCAN+rVV10 force constants by finite differences in our DFT code, 3 runs (302 atoms): 4,691 to 5,203 s each on 16 vCPUs (AMD EPYC).", "r²SCAN+rVV10 force constants by finite differences in our DFT code (8 atoms): 80 s on 8 vCPUs (AMD EPYC).", "r²SCAN+rVV10 force constants by finite differences in our DFT code (294 atoms): 4,472 s on 32 vCPUs (AMD EPYC)."]}